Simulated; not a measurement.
{"formula": "Pr2H4S", "space_group": "R-3m", "property": "relaxed structure and formation energy", "method": {"name": "r²SCAN", "program": "our DFT code", "known_error": "On compounds of trivalent lanthanides with 4f in the core in our tests, it missed measured volumes by 1.5% and five formation enthalpies by 0.1 eV per atom on average. Its competing phases and elements may have used any of our builds. Put on one zero, their energies agreed within 0.13 meV per atom in nine of ten, but about one magnetic run in fifty ended in another state."}, "notes": ["A learned potential took the relaxation's first steps, and DFT finished it. No distortion of lower symmetry was looked for, except any that an order of spins or orbitals brings, so the crystal may be unstable against one.", "The hull is built from a list of measured and predicted phases of these elements, in the same method. Most of those were relaxed by a learned potential and then loosely by DFT, which in a few left the potential's cell as it was.", "The formation energy leaves out zero-point energy, which matters with so much hydrogen.", "A label such as H1 counts that element's sites, in the structure's order.", "The formation energy is relative to double hcp Pr, H₂ molecules and orthorhombic S₈.", "Our list of phases has no other structure of this formula, so none was compared.", "Pr is calculated as trivalent, with its 4f electrons held in the core, so their moment and levels are left out. Its PAW file is pslibrary's, regenerated with an added f projector that was set by agreement with VASP.", "Holding 4f in the core leaves false steps in formation energy from one lanthanide to the next. The energy above the hull mostly cancels these steps. A frozen 4f shell overstates the lanthanides' contraction. In our r²SCAN tests against measured cells, insulators' volumes were typically 2% too large with Pr or Nd and 1 to 2% too small with Dy to Tm, against 0.5% too large with Y, La or Lu.", "The gap in r²SCAN is typically 20 to 30% too narrow, by our tests."], "structure": {"cell": {"a": 3.945, "c": 21.842}, "sites": [["Pr", "6c", 0, 0, 0.2451], ["H", "6c", 0, 0, 0.1368], ["H", "6c", 0, 0, 0.4315], ["S", "3a", 0, 0, 0]], "relaxed_in": "r²SCAN", "before_relaxation": {"source": "a guess, made by putting other elements into another crystal's structure, and relaxing or resizing it with learned potentials", "space_group": "R-3m", "cell": {"a": 3.95, "c": 21.81}, "sites": [["Pr", "6c", 0, 0, 0.2454], ["H", "6c", 0, 0, 0.136], ["H", "6c", 0, 0, 0.432], ["S", "3a", 0, 0, 0]]}}, "values": {"formation_energy_eV_per_atom": -1.144, "energy_above_hull_meV_per_atom": 0, "band_gap_eV": 1.73, "gap_is_direct": false, "least_direct_gap_eV": 1.84, "density_g_per_cm3": 5.38, "volume_Å3_per_atom": 14.02, "magnetic_order_without_4f_moments": "none", "dimensions_of_bonding": 3, "is_polar": false, "nearest_neighbours_Å": {"Pr–H": 2.29, "Pr–S": 2.98}, "neighbours": {"Pr": "7 H (3 at 2.29, 1 at 2.37 and 3 at 2.51 Å) and 3 S at 2.98 Å", "H1": "4 Pr (1 at 2.37 and 3 at 2.51 Å)", "H2": "3 Pr at 2.29 Å", "S": "6 Pr at 2.98 Å"}, "shortest_distances_of_other_pairs_Å": {"Pr–Pr": 3.94}, "lowest_mixture_of_other_formulas": [{"formula": "PrH3", "space_group": "P6_3cm", "share_of_atoms": 0.571, "formation_energy_eV_per_atom": -0.647, "structure_is_by_analogy": true}, {"formula": "PrHS", "space_group": "P6_3/mmc", "share_of_atoms": 0.429, "formation_energy_eV_per_atom": -1.754, "structure_is_by_analogy": true}], "energy_above_that_mixture_meV_per_atom": -22}, "notes_on_the_results": {"notes": ["Through its 7 H and 3 S, Pr shares faces with 6 Pr, edges with 6 Pr, and corners with 3 Pr.", "The relaxed crystal is itself among the listed phases, one built by analogy with a form of La₂H₄S.", "No moments survive from a start with parallel spins.", "The band gap is indirect, from Γ to a point near k = (0.14, 0.14, 0). The least direct gap lies at Γ. Here k is in the reciprocal axes of the conventional cell."]}, "run_times": {"relaxation_and_ground_state": ["The learned potential PET-OMat, first guess at the structure, which DFT may not use (7 atoms): 12 s on 4 vCPUs (Intel Xeon).", "Our DFT code, r²SCAN single point, 2 runs (7 atoms): 7 s (108 k-points, spin-polarised) and 8 s (400 k-points) on 4 vCPUs (Intel Xeon).", "Our DFT code, r²SCAN relaxation (7 atoms, 108 k-points, 6 steps): 8 s on 4 vCPUs (Intel Xeon).", "Our DFT code, r²SCAN single point with band energies, 2 runs (7 atoms, 108 k-points): 5 s (bands at 14 k-points) and 8 s (bands at 80 k-points) on 4 vCPUs (Intel Xeon).", "Together these used 3.2 vCPU-minutes."]}}